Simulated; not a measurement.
{"formula": "AlN", "space_group": "Fm-3m", "property": "lattice thermal conductivity", "of": {"temperature_K": 300}, "method": {"name": "the phonons' Boltzmann equation with three-phonon, four-phonon and isotope scattering, and wave-like tunnelling between branches, on forces from r²SCAN", "program": "The DFT code, phono3py 4.13 and FourPhonon 1.3, with our own scripts for the force constants", "known_error": "In our test of r²SCAN near 300 K on 44 crystals that are bonded in three dimensions, it lay typically 13% above single crystals' measured values and 50% above polycrystals', and one in ten was off by a factor of 2."}, "notes": ["The conductivity is a mean over directions, for the perfect lattice as it is at 0 K, whether or not that survives to this temperature.", "The force constants were fitted to the forces in 72 randomly displaced supercells, with Born charges found by perturbation theory with r²SCAN.", "The strongest bonds set the cubic forces' share, which says little of a loosely held atom.", "The carriers' medians are weighted by the heat that each mode carries, and that of the free path needn't be the product of the other two. These medians follow whichever modes still carry the heat, so more scattering can raise them.", "Branches are counted from the lowest at each wavevector.", "The phonons' mesh has 9,261 wavevectors, and a listed mode's share of the heat is that of all its equivalent wavevectors together. The modes nearest Γ also stand for the longer waves that the mesh misses, so their shares, and those of the lowest frequencies, depend on the mesh.", "Tunnelling between branches is in the conductivity, and is left out of the shares of the heat and of the medians.", "The grains' walls are taken to scatter every phonon.", "Wavevectors q are in the reciprocal axes of the conventional cell.", "The remaining notes are on the crystal's structure and ground state.", "A real form can lie above another if it is made at high pressure or temperature. DFT can also misrank two forms, as r²SCAN puts rutile above anatase, and hcp Co above bcc.", "The gap in r²SCAN is typically 20 to 30% too narrow, by our tests."], "caution": "The crystal's structure or ground state is in some doubt; see the notes after the results.", "structure": {"cell": {"a": 4.038}, "sites": [["Al", "4a", 0, 0, 0], ["N", "4b", 0.5, 0.5, 0.5]], "relaxed_in": "r²SCAN", "starting_structure": "a calculated one from the Materials Project"}, "values": {"conductivity_W_per_m_K": 75, "isotopically_pure_conductivity_W_per_m_K": 75, "conductivity_in_100_nm_grains_W_per_m_K": 39, "frequency_below_which_heat_is_carried_in_100_nm_grains_cm-1": {"50%": 331, "90%": 518}, "percent_of_heat_by_the_lowest_three_branches_in_100_nm_grains": 86, "lattice_thermal_diffusivity_mm2_per_s": 24, "isochoric_heat_capacity_MJ_per_m3_K": 3.19, "heat_carriers": {"median_free_path_nm": 66, "median_speed_km_per_s": 8.0, "median_lifetime_ps": 7.4, "percent_of_heat_capacity_that_carries_half_the_heat": 1.3}, "frequency_below_which_heat_is_carried_cm-1": {"50%": 217, "90%": 467}, "percent_of_heat_by_frequency_cm-1": {"0 to 100": 29, "100 to 200": 18, "200 to 300": 16, "300 to 400": 21, "400 to 500": 9, "500 to 600": 6, "over 600": 2}, "percent_of_heat_by_branch": {"1": 17, "2": 37, "3": 38, "4": 3, "5": 5, "6": 0}, "modes_that_carry_the_most_heat": [{"branch": 3, "at": "q = (1/21, 1/21, 1/21)", "equivalent_wavevectors": 8, "frequency_cm-1": 91, "speed_km_per_s": 13, "lifetime_ps": 110, "percent_of_heat": 10.5}, {"branch": 1, "at": "q = (2/21, 0, 0)", "equivalent_wavevectors": 6, "frequency_cm-1": 70, "speed_km_per_s": 8.7, "lifetime_ps": 170, "percent_of_heat": 4.7}, {"branch": 2, "at": "q = (2/21, 0, 0)", "equivalent_wavevectors": 6, "frequency_cm-1": 70, "speed_km_per_s": 8.7, "lifetime_ps": 170, "percent_of_heat": 4.7}, {"branch": 2, "at": "q = (2/21, 2/21, 0)", "equivalent_wavevectors": 12, "frequency_cm-1": 99, "speed_km_per_s": 8.7, "lifetime_ps": 88, "percent_of_heat": 4.0}, {"branch": 2, "at": "q = (1/7, 1/21, 1/21)", "equivalent_wavevectors": 24, "frequency_cm-1": 107, "speed_km_per_s": 8.0, "lifetime_ps": 42, "percent_of_heat": 3.0}, {"branch": 3, "at": "q = (1/7, 1/21, 1/21)", "equivalent_wavevectors": 24, "frequency_cm-1": 159, "speed_km_per_s": 12, "lifetime_ps": 13, "percent_of_heat": 2.2}, {"branch": 3, "at": "q = (2/21, 2/21, 0)", "equivalent_wavevectors": 12, "frequency_cm-1": 140, "speed_km_per_s": 12, "lifetime_ps": 21, "percent_of_heat": 1.8}, {"branch": 2, "at": "q = (4/21, 2/21, 0)", "equivalent_wavevectors": 24, "frequency_cm-1": 152, "speed_km_per_s": 8.0, "lifetime_ps": 26, "percent_of_heat": 1.6}], "heat_capacity_weighted_anharmonic_linewidth_percent_of_frequency": 0.81, "cubic_forces_at_classical_thermal_displacements_percent_of_harmonic": 10, "four_phonon_percent_of_heat_carrying_phonons_scattering": 6, "tunnelling_percent_of_conductivity": 1}, "measured": ["Measured on AlN (P63mc): thermal conductivity 170 W/(m K) (manufacturer's data).", "Measured on AlN (phase not stated): thermal conductivity 180 W/(m K) (ceramic, sintered with 8% Y2O3, yttrium aluminate second phase).", "Measured on AlN (hexagonal, P63mc): thermal conductivity 285 W/(m K)."], "ground_state": {"method": "r²SCAN", "program": "dft", "energy_above_hull_meV_per_atom": 169, "magnetic_order": "none"}, "notes_on_the_results": {"notes": ["The conductivity would be 7% higher without four-phonon scattering, and 2% lower in the relaxation-time approximation.", "Our own correction for the longest sound waves, which phono3py's mesh samples poorly, gives 11% of the conductivity.", "By the fitted force constants, the lowest optical mode at Γ is 466 cm⁻¹, with 66% of its kinetic energy on N and 34% on Al; and the lowest mode of the waves that double the cell, at L, is 305 cm⁻¹, moving the atoms mostly across the wavevector, with 100% of its kinetic energy on Al.", "A separate calculation of its harmonic spectrum, by frozen waves, found no imaginary mode at its own wavevectors.", "The remaining notes are on the crystal's structure and ground state.", "The crystal lies 169 meV per atom above another structure of this formula, a measured one (COD 9008860) in space group P6_3mc."]}, "run_times": {"this_property": ["Drawing of randomly displaced supercells: 1 s on 4 vCPUs (Intel Xeon).", "r²SCAN single point, 76 runs: from 5 s (22 atoms, 18 k-points) to 11 s (30 atoms, 32 k-points) on 4 vCPUs (AMD EPYC), summing to 8.4 min.", "r²SCAN DFPT permittivity and Born charges with their ground state (2 atoms, 8×8×8 k-mesh, further k-points of its own for the field's response): 5 s on 4 vCPUs (AMD EPYC).", "phono3py and FourPhonon, phonon Boltzmann transport with three-phonon scattering and randomly sampled four-phonon processes, after a fit of force constants to given forces (2 atoms, 9,261 three-phonon q-points): 77 s on 16 vCPUs (Intel Xeon).", "Together these used 55 vCPU-minutes."]}}